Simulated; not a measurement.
{"formula": "Ce2InBr8", "space_group": "C2/m", "property": "band gap", "method": {"name": "HSE06, without phonons or spin–orbit coupling", "program": "dft", "known_error": "We have no test on such magnets, and in our tests on 44 magnetic insulators of 3d metals HSE06 missed the measured gap by 0.7 eV on average."}, "notes": ["Whether the gap is direct is judged in the zone of the magnetic cell, which is twice as large as the crystal's primitive cell and folds its bands.", "HSE06 with spin–orbit coupling isn't set up here for magnets.", "Spin–orbit coupling, which is left out, splits a partly filled f shell, and may change this gap markedly.", "The remaining notes are on the crystal's structure and ground state.", "r²SCAN+U can choose the wrong magnetic order, or give one to a crystal that really has none."], "caution": "The crystal's structure or ground state is in some doubt; see the notes after the results.", "structure": {"cell": {"a": 12.231, "b": 9.201, "c": 6.958, "beta": 105.36}, "sites": [["Ce", "4i", 0.3187, 0, 0.5481], ["In", "2a", 0, 0, 0], ["Br", "4i", 0.1297, 0, 0.7292], ["Br", "4i", 0.4369, 0, 0.2292], ["Br", "8j", 0.1604, 0.2024, 0.2536]], "relaxed_in": "r²SCAN+U (U = 1 eV on Ce)", "starting_structure": "a calculated one from the Alexandria database"}, "values": {"band_gap_eV": 0.68, "gap_type": "indirect", "least_direct_gap_eV": 0.89, "band_gap_with_spin_orbit_eV": null, "sizes_of_the_largest_moments_within_atomic_spheres_μB": {"Ce": 1.0, "In": 0.29}}, "ground_state": {"method": "r²SCAN+U", "program": "dft", "energy_above_hull_meV_per_atom": 105, "band_gap_eV": 0.27, "magnetic_order": "antiferromagnetic", "kind_of_order_is_decided_in_this_method": false}, "notes_on_the_results": {"notes": ["The remaining notes are on the crystal's structure and ground state.", "The crystal's relaxation moved far from the starting structure.", "The magnetic order is undecided, since the states that were compared may fill their orbitals differently."]}, "run_times": {"this_property": ["HSE06 single point with band energies, 5 runs (22 atoms, 12 k-points, spin-polarised): from 18 min (bands at 6 k-points) to 25 min (bands at 9 k-points) on 32 vCPUs (Intel Xeon), summing to 1.7 h.", "PBEsol+U single point, 2 runs (22 atoms, 4 k-points, spin-polarised): 2.3 to 5.8 min each on 4 vCPUs (Intel Xeon).", "PBEsol+U search for the lowest filling of the orbitals (22 atoms, 4 k-points, spin-polarised, light settings): 3.9 min on 4 vCPUs (Intel Xeon).", "Together these used 57 vCPU-hours."]}}